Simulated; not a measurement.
{"formula": "Mg2SiO4", "space_group": "P-3m1", "property": "point defect", "of": {"defect": "interstitial Mg"}, "method": {"name": "r²SCAN supercell at one k-point, searched from several starting structures in PBEsol, corrected for its size, and set against HSE06's band edges", "program": "VASP 6.6.1, with our DFT code for the band edges and the permittivity, and pydefect 0.10.1 for the correction", "known_error": "This sort of defect wasn't checked systematically, but donors' levels deeper than 0.1 eV were 0.4 eV from measured ones on average, and anion vacancies' 0.6 eV; formation energies were 0.5 eV off for Schottky and Frenkel pairs, nearly all in halides, and a like calculation of neutral oxygen vacancies was 0.8 eV off."}, "notes": ["Charges from +2 to 0 were calculated, in a supercell of 84 atoms whose images lie 9.6 Å apart. There, at one mean-value k-point, away from Γ, VASP relaxed six defect structures with PBEsol, and then, with r²SCAN, the best at each charge that the defect held. A relaxation stops, often at its first step in the second functional, once it is predicted to gain under 4 meV more in the first or 8 meV in the second, and that gain is counted. One that runs out of steps may have up to 50 meV left. The size correction (after Kumagai and Oba) uses a static permittivity of 6.7 to 7.9 by axis.", "Only its likeliest places were calculated, so a lower one may have been missed. Only the nearest neighbours are listed, so longer bonds may be left out. HSE06 often makes so wide a gap too narrow, by a few tenths of an eV or, in the widest, by over 2 eV, so levels may lie further from one edge or both than is given, and one just inside the true gap may be missed. The edges' error also passes into the formation energies of charged states, and of those with a shallow or localised carrier.", "The remaining notes are on the crystal's structure and ground state.", "A real form can lie above another if it is made at high pressure or temperature. DFT can also misrank two forms, as r²SCAN puts rutile above anatase, and hcp Co above bcc.", "The gap in r²SCAN is typically 20 to 30% too narrow, by our tests."], "caution": "Some of these results are doubtful; see the notes after them.", "structure": {"cell": {"a": 5.939, "c": 4.777}, "sites": [["Mg", "1a", 0, 0, 0], ["Mg", "3f", 0.5, 0, 0.5], ["Si", "2d", "1/3", "2/3", 0.073], ["O", "2d", "1/3", "2/3", 0.735], ["O", "6i", 0.1884, 0.8116, 0.2232]], "relaxed_in": "r²SCAN", "starting_structure": "a calculated one from the Materials Project"}, "values": {"host_band_gap_eV": 6.67, "stable_charges": [2, 1], "further_charges_may_be_stable": true, "transition_levels": [{"charges": "+2/+1", "above_valence_band_eV": null, "below_conduction_band_eV": null}], "formation_energy_with_fermi_level_at_valence_band_top_eV": {"+2": -6.07, "+1": null}, "formation_energy_with_fermi_level_in_mid_gap_eV": 0.59, "growth_for_these_energies": {"favours_the_defect": "most", "chemical_potentials_from_elements_at_0_K_eV": {"Mg": -1.35}, "in_equilibrium_with": ["the phases into which the crystal would decompose, in its place", "elemental Si", "solid Mg₁₄Si₅O₂₄", "solid MgSiO₃ from the Materials Project"]}, "opposite_growth": {"chemical_potentials_from_elements_at_0_K_eV": {"Mg": -4.92}, "in_equilibrium_with": ["the phases into which the crystal would decompose, in its place", "O₂ gas at 1000 K and 1 bar", "solid Mg₁₄Si₅O₂₄", "solid MgSiO₃ from the Materials Project"], "adds_to_formation_energy_eV": 3.56}, "unpaired_electrons": {"+2": 0, "+1": 1}}, "ground_state": {"method": "r²SCAN", "program": "our DFT code", "energy_above_hull_meV_per_atom": 66, "magnetic_order": "none"}, "notes_on_the_results": {"notes": ["Aligned by the mean electrostatic potential, HSE06's valence-band top lies 0.87 eV below r²SCAN's, and its conduction-band bottom 0.18 eV above r²SCAN's, whose gap is 5.62 eV with the supercell's settings. Unless it is said below, a deep level stays put while those edges move, so its depth changes by that edge's shift.", "It isn't known whether the defect can turn negative.", "At a charge of +2, it has 6 O at 2.23 Å. At a charge of +1 the defect has the localised electron. 28% of its orbital is on one Mg, with 25% in all on three O and 8% on another Mg nearby. The first Mg's 6 bonds to O, of 2.23 Å, change by between −0.07 and +0.29 Å.", "Lower forms of this crystal don't count as competing phases. So where a listed phase is only such a form with defects in it, as judged by its atoms' distances to their neighbours, its energy is raised by this crystal's height above that form. These energies put the crystal 38 meV per atom above its competing phases of other formulas, so it is taken as level with them, which narrows the chemical potentials' range or fixes them. From its element at 0 K, whatever else that would form, it costs 1.35 eV less.", "The following capture's numbers are only for information, and aren't settled, since the energy of one of its two charges isn't. At a charge of +1 the defect can capture a hole from the valence-band top, which frees 5.46 eV. The atoms then move, by 2.9 amu^½ Å in mass-weighted distance, and give 1.33 eV to phonons, so the emission peaks at 4.13 eV. Of that relaxation, 0.46 eV is the correction for the cell's size, mostly for the ions' polarisation beyond it. The motion and its forces are only those within the cell. By the forces that set off that motion, the phonons' mean energy is 70 meV, and so the Huang–Rhys factor is 19. That makes the band 0.72 eV wide at half its height in the cold, and 0.77 eV at 300 K. The two states' parabolas cross 3.2 eV up, which is the classical barrier to capture without light. Any error in HSE06's gap passes into these energies.", "These further numbers aren't settled. A state at a charge of 0 isn't counted, since this method can't put a further, loosely held electron on the same footing as the trapped first one. If it is counted, then by r²SCAN's own states, at +2, +1 and 0, without the trapped one, (+1/0) lies 0.04 eV below the conduction-band bottom. A carrier in a wide orbital is counted from its band edge there, and moves with it from r²SCAN to HSE06. The energy of so spread an electron depends on the cell. At its one k-point, the perfect crystal's lowest empty level lies 0.57 eV above the conduction-band bottom.", "At a charge of +1 the electron is loosely trapped. In our tests such ones came out up to 1.1 eV deeper than in HSE06, so that charge's energy and levels aren't settled. Whether a charge more negative than +1 is stable isn't known, since that turns on an energy that this method can't give.", "These numbers aren't settled, and are only for information. With the Fermi level at the valence-band top, the formation energy came out at −0.61 eV at a charge of +1 and 5.95 eV or less at 0. A bound isn't a run's energy, but that of the next charge with a weakly bound carrier added. A localised carrier's energy is from an orbital of the distorted cell without it, and moves with its band edge from r²SCAN to HSE06. Counted from the valence-band top, the runs put the level (+2/+1) at 5.46 eV.", "O₂ is taken as no richer than at 1000 K and 1 bar, and all else is at 0 K. With the Fermi level less than 3.04 eV above the valence-band top its energy is below zero, so it would form until it had pushed the Fermi level back.", "The remaining notes are on the crystal's structure and ground state.", "The crystal lies 66 meV per atom above another structure of this formula, a measured one (COD 9014297) in space group Pnma."]}, "run_times": {"this_property": ["Our DFT code, r²SCAN single point (14 atoms, 80 k-points): 6 s on 4 vCPUs (AMD EPYC).", "Our DFT code, HSE06 single point (14 atoms, 48 k-points): 13 s on 16 vCPUs (AMD EPYC).", "Our DFT code, r²SCAN single point with band energies (14 atoms, 150 k-points, bands at 4 k-points): 9 s on 4 vCPUs (AMD EPYC).", "Our DFT code, r²SCAN DFPT Γ-point phonons, permittivity and Born charges with their ground state (14 atoms, 80 k-points, further k-points of its own for the field's response): 19 s on 16 vCPUs (AMD EPYC).", "pydefect, finite-size charge corrections, 12 runs: 2 to 6 s each on 4 vCPUs, summing to 39 s.", "Its runs, timed or not, include those on the perfect crystal, and any on an element, but not those behind its hull of competing phases."]}}